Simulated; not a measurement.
{"formula": "BaAg12", "space_group": "I4/mmm", "property": "orbital make-up of the electronic states", "method": {"name": "r²SCAN, with Löwdin's projections of the states", "program": "our DFT code", "known_error": "In our tests on 61 crystals, our DFT code and VASP agreed within 0.05 eV on a centre and 1 point on a share nine times in ten, but another choice of orbitals often changes a share by 10 to 60% of itself, and typically moves a centre by 0.1 eV, or by 0.3 for an early metal's d and 0.7 for a metal's p."}, "notes": ["Our DFT code projects the states on free atoms' orbitals, made orthogonal by Löwdin's method, and our own script averages over energy, so counts and shares are approximate.", "A shell's centre is the mean energy of the middle 80% of its filled states, over all its element's atoms, and its marks are the means around their 10% and 90% points. Its count includes its share of the bonds, so a formally empty shell has one too.", "Energies are from the Fermi level, and states are counted down to −12 eV, or −17 for Ba 5p. A shell may have gaps between its marks, so its centre is a mean and needn't be a level. Weight in a distant band can pull a mark far out, and the centre too.", "Densities of states are of both spins, and are converged to about 5%, except beside narrow peaks and in dips. Those at the Fermi level are averaged over about 0.1 eV, so beside a steep edge they take in its tail.", "The empty d shell of Ba is projected on for the shares, and not for the counts.", "The d shell of Ba is wide enough to take in part of the neighbours' states, so its weight at the Fermi level can be too high.", "These states are calculated without spin–orbit coupling, which would split Ba 5p."], "caution": "Some of these results are doubtful; see the notes after them.", "structure": {"cell": {"a": 9.648, "c": 5.544}, "sites": [["Ba", "2a", 0, 0, 0], ["Ag", "8f", 0.25, 0.25, 0.25], ["Ag", "8i", 0.3556, 0, 0], ["Ag", "8j", 0.2696, 0.5, 0]], "relaxed_in": "r²SCAN", "starting_structure": "a calculated one from the Alexandria database"}, "values": {"filled_shells": {"Ba 5p": {"electrons_per_atom": 6.0, "centre_eV": -13.91, "lower_mark_eV": -14.0, "upper_mark_eV": -13.7}, "Ag 4d": {"electrons_per_atom": 9.9, "centre_eV": -4.76, "lower_mark_eV": -6.0, "upper_mark_eV": -3.6}}, "states_at_the_fermi_level_per_eV_per_atom": 0.27, "mean_states_per_eV_per_atom_in_ranges_from_the_fermi_level": {"−1.5 to 0 eV": 0.26, "−0.3 to 0 eV": 0.27, "0 to 0.3 eV": 0.28, "0 to 1.5 eV": 0.35}, "shares_at_the_fermi_level_percent": {"Ba 5d": 16, "Ag 4d": 11, "the rest": 73}, "states_at_the_fermi_level_per_eV_per_atom_of_its_element": {"Ba 5d": 0.55, "Ag 4d": 0.033}}, "ground_state": {"method": "r²SCAN", "program": "our DFT code", "energy_above_hull_meV_per_atom": 19, "magnetic_order": "none"}, "notes_on_the_results": {"notes": ["Within 1.5 eV of the Fermi level the density of states, per eV and atom and averaged over about 0.1 eV, is highest (0.45) at +1.45 eV. Within 1.5 eV of the Fermi level it is lowest (0.19) at the lower end of that range.", "The rest of the states lies in shells that aren't named, such as most elements' outer s, or in no orbital, as between the atoms. At the Fermi level it is so large that the named shells are a poor description. Most metals' empty p shells aren't projected on, so their neighbours' counts and shares take in part of that weight."]}, "run_times": {"this_property": ["Our DFT code, r²SCAN single point with density of states, 2 runs (13 atoms, 8×8×8 k-mesh, 14×14×14 k-mesh for the density of states): 46 to 61 s each on 16 vCPUs (AMD EPYC).", "Of these, the runs added for the analysis of the shells (methods run: r²SCAN) used 12 vCPU-minutes.", "Of these, the runs added for the analysis of the Fermi level (methods run: r²SCAN) used 16 vCPU-minutes.", "A calculation may also rest on runs that weren't added for it."]}}